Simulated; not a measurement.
{"formula": "HfZr2Sn4Sb2", "space_group": "C2", "property": "band gap", "method": {"name": "HSE06, without phonons or spin–orbit coupling, but for the values that name the coupling", "program": "dft", "known_error": "In our tests HSE06 closed several narrow gaps, of up to 0.3 eV, and an optical one of 0.75 eV. A zero can also be false where the real crystal has a lower symmetry."}, "notes": ["The remaining notes are on the crystal's structure and ground state.", "r²SCAN puts grey tin, the reference for Sn, about 0.1 eV per atom too far below white tin, the metal (against the real difference in Mehl et al., arXiv:2010.07168). So a metal's formation energy can be about 0.1 eV too high for each Sn atom, as our fit to measured intermetallics also finds, with a wide scatter. That changes its energy above the hull only where elemental Sn is a competing phase."], "structure": {"cell": {"a": 5.547, "b": 9.64, "c": 7.617, "beta": 90.35}, "sites": [["Hf", "2a", 0, 0, 0], ["Zr", "4c", 0.2424, 0.2407, 0.6628], ["Sn", "2a", 0, 0.3305, 0], ["Sn", "2a", 0, 0.6678, 0], ["Sn", "4c", 0.2449, 0.9075, 0.6701], ["Sb", "4c", 0.2455, 0.574, 0.668]], "relaxed_in": "r²SCAN", "starting_structure": "a calculated one, made by putting other elements into a structure from the Materials Project or the Crystallography Open Database and relaxing it with the learned potential PET-OMat"}, "values": {"band_gap_eV": 0.0, "band_gap_with_spin_orbit_eV": 0.0}, "ground_state": {"method": "r²SCAN", "program": "dft", "energy_above_hull_meV_per_atom": 37, "band_gap_eV": 0.0, "band_gap_with_spin_orbit_eV": 0.0, "magnetic_order": "none"}, "notes_on_the_results": {"notes": ["When HSE06 is made self-consistent with spin–orbit coupling, there is still no gap."]}, "run_times": {"this_property": ["HSE06 single point with band energies (9 atoms, 81 k-points, bands at 6 k-points): 37 s on 16 vCPUs (AMD EPYC).", "r²SCAN+SOC single point with band energies (9 atoms, 144 k-points, with a search for the band edges over many further k-points): 53 s on 16 vCPUs (AMD EPYC).", "HSE06+SOC single point with band energies (9 atoms, 81 k-points, bands at 3 k-points): 3.9 min on 32 vCPUs (AMD EPYC).", "Together these used 2.5 vCPU-hours."]}}